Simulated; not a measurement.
{"formula": "HfPt9Sn2", "space_group": "P4/mmm", "property": "Mössbauer parameters", "of": {"nucleus": "119Sn"}, "method": {"name": "r²SCAN", "program": "dft", "known_error": "In our tests its isomer shifts missed 27 measured ones by 0.12 mm/s on average, and its splittings were typically a quarter off, and too large for tin(II)."}, "notes": ["The parameters are for atoms at rest. Velocities are for the γ ray of 23.87 keV. The splitting has the sign of eQVzz, for the excited level's tabulated quadrupole moment Q of −132 mb (Stone, IAEA, INDC(NDS)-0833, 2021).", "The isomer shift is against CaSnO₃ or SnO₂, from the density at the nucleus by a straight line that is fitted to the measured shifts of 27 sites. How well it ranks similar crystals hasn't been tested.", "Spin–orbit coupling is left out, which can move the gradients at and beside Hf, Pt and Sn. In our tests it moved some heavy elements' by next to nothing, and Bi's in Bi₂Se₃ by over half."], "values": {"sites": {"Sn": {"isomer_shift_mm_per_s": 1.43, "quadrupole_splitting_mm_per_s": -0.11, "Vzz_1e21_V_per_m2": 1.32, "asymmetry": 0, "Vzz_axis": "along c"}}}, "structure": {"cell": {"a": 4.016, "c": 12.085}, "sites": [["Hf", "1a", 0, 0, 0], ["Pt", "1c", 0.5, 0.5, 0], ["Pt", "2e", 0, 0.5, 0.5], ["Pt", "2h", 0.5, 0.5, 0.3325], ["Pt", "4i", 0, 0.5, 0.1627], ["Sn", "2g", 0, 0, 0.3332]], "relaxed_in": "r²SCAN", "starting_structure": "a calculated one from the Alexandria database"}, "ground_state": {"method": "r²SCAN", "program": "dft", "energy_above_hull_meV_per_atom": 0, "magnetic_order": "none"}, "notes_on_the_results": {"notes": ["By Löwdin's projections, Sn's valence shell holds 1.45 s and 2.59 p electrons, of which the p orbital along the axis of Vzz holds 0.86 electrons, and the two across it 0.86 each on average. These counts move charge from anions to cations, so they compare only between sites with like neighbours, and to about 0.03 electron. In our tests an imbalance of under 0.2 electron followed the gradient poorly. In a few test crystals an s electron was worth about +3.6 mm/s of shift, and a p electron −0.4."]}, "run_times": {"this_property": ["r²SCAN single point with electric field gradients (12 atoms, 968 k-points): 15 s on 16 vCPUs (AMD EPYC).", "r²SCAN single point with electric field gradients (12 atoms, 432 k-points): 27 s on 4 vCPUs (AMD EPYC).", "r²SCAN single point (12 atoms, 432 k-points): 38 s on 4 vCPUs (AMD EPYC).", "Together these used 8.3 vCPU-minutes."]}}